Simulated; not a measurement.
{"formula": "CuPO3", "space_group": "Pbcm", "property": "band gap", "method": {"name": "HSE06, without phonons or spin–orbit coupling, but for the values that name the coupling", "program": "dft", "known_error": "In our tests on 80 compounds of Cu or Ag, HSE06 missed the measured gap by 0.35 eV on average, and was usually too narrow."}, "notes": ["The remaining notes are on the crystal's structure and ground state.", "r²SCAN binds monovalent Cu in oxides too weakly against divalent Cu and the metal, by about 0.1 eV for each Cu atom in our test against measurement. So it makes Cu₂O unstable against CuO and Cu, though the real one is stable."], "values": {"band_gap_eV": 3.37, "gap_type": "direct", "valence_top_at": "Γ", "conduction_bottom_at": "Γ", "least_direct_gap_eV": 3.37, "band_gap_with_spin_orbit_eV": 3.36}, "structure": {"cell": {"a": 5.041, "b": 9.795, "c": 5.123}, "sites": [["Cu", "4d", 0.0656, 0.0514, 0.25], ["P", "4d", 0.3929, 0.7896, 0.25], ["O", "4c", 0.4241, 0.25, 0], ["O", "4d", 0.158, 0.6984, 0.25], ["O", "4d", 0.3577, 0.9405, 0.25]], "relaxed_in": "r²SCAN+rVV10", "starting_structure": "a calculated one from the Alexandria database"}, "ground_state": {"method": "r²SCAN+rVV10", "program": "dft", "energy_above_hull_meV_per_atom": 154, "band_gap_eV": 2.0, "magnetic_order": "none"}, "notes_on_the_results": {"notes": ["The gap with spin–orbit coupling is HSE06's, less the 0.01 eV that the coupling takes from the gap in r²SCAN on this structure.", "The remaining notes are on the crystal's structure and ground state.", "The crystal's relaxation began in space group P2_1/c with 20 atoms in the primitive cell, and ended within 0.03 Å of the higher symmetry of space group Pbcm.", "Another structure of this formula, one from the Materials Project in space group R-3, lies 60 meV per atom below the crystal."]}, "run_times": {"this_property": ["HSE06 single point (20 atoms, 48 k-points): 28 s on 16 vCPUs (Intel Xeon).", "r²SCAN single point (20 atoms, 48 k-points): 19 s on 4 vCPUs (Intel Xeon).", "r²SCAN single point (20 atoms, 144 k-points): 25 s on 16 vCPUs (Intel Xeon).", "r²SCAN single point with band energies (20 atoms, 48 k-points, bands at 92 k-points): 15 s on 16 vCPUs (Intel Xeon).", "r²SCAN single point with band energies (20 atoms, 48 k-points, bands at 5 k-points): 20 s on 4 vCPUs (Intel Xeon).", "r²SCAN+SOC single point with band energies (20 atoms, 48 k-points, with a search for the band edges over many further k-points): 38 s on 16 vCPUs (Intel Xeon).", "Together these used 31 vCPU-minutes.", "Of these, the runs added for a study of the band edges with spin–orbit coupling (methods run: r²SCAN, r²SCAN+SOC) used 23 vCPU-minutes.", "A calculation may also rest on runs that weren't added for it."]}}